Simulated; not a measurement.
{"material": "amorphous La₂Hf₂O₇", "defect": "Mg in place of La", "method": "These results are calculated by density functional theory, in the hybrid HSE06 unless a key names another functional. The film is modelled by 6 periodic cells, with no surface, which were chosen from 8 for a low energy and a wide gap. First the learned potential PET-MAD-S 1.6 quenched them from the melt at about 80 K/ps, with springs to keep hot anions from pairing. r²SCAN then aged each by keeping whichever of over 100 local disturbances lowered it, and r²SCAN+rVV10 relaxed it to zero stress. Plain r²SCAN then relaxed its atoms once more. Each site is a random La atom of a cell. The film only relaxes about the defect, and isn't melted or annealed with it, so an impurity that was there during growth may be bonded otherwise. Our plane-wave PAW DFT code relaxed each charge at fixed volume and spin, first in r²SCAN (500 eV) from distorted starts and from the neighbouring charges' structures, and then in HSE06 (450 eV) from the best of those, at Γ. Spin–orbit coupling and zero-point motion are left out. Charged cells have Kumagai and Oba's correction, and vertical levels that of Gake et al., both in our own code, with the film's dielectric constants from perturbation theory in r²SCAN, at Γ in one to three of its cells.", "known_error": "In our tests, mostly on vacancies, H and main-group guests in oxides and nitrides, a site's thermodynamic level in HSE06 moved by 0.05 eV in VASP at the same structures (root mean square), by 0.2 in a cell four times as large, and by 0.2 with 60% more starts, which moved a mean of six sites by 0.1. Most hardly moved, and a few by 1 eV or more. Those starts moved HSE06's vertical levels by 0.4 eV, and formation energies in both HSE06 and r²SCAN by 0.2, apart from two sites in Si₃N₄. Where we compared them, HSE06's gaps of such cells lay from about 1.5 eV under measured ones (SiO₂ and AlN) to about 1 over (Nb₂O₅), so whether a level near an edge is in a real film's gap isn't settled.", "check_against_measurements": "In HSE06, eleven vertical levels in amorphous oxides were 0.9 eV from measured absorption, photoemission and detrapping energies (root mean square), which misses our bar of 0.6, though an absorption also has the attraction that these leave out. The error in a change was 1.2 eV, against 2.1 for predicting none. HSE06's thermodynamic levels in two silicate glasses failed against redox potentials in melts: under 80% of pairs were in order, and changes were worse than predicting none. A melt compensates each charge and these cells don't, and the errors follow the defect's charge, by about 1 eV for each unit.", "definitions": "A level is the Fermi level at which two relaxed charges are equal in energy, whatever barrier lies between them. A vertical level keeps the atoms of its first charge, and has no attraction between electron and hole. Each method's edges are its own highest filled and lowest empty levels of the same cell with nothing added. They can be tail states, and they and the film's own traps can lie on the miscoordinated atoms that a fast quench leaves. U is the level at which a charge gains an electron less that at which it loses one. It is given only at sites where every carrier is on or beside the defect, and the spin on the Mg changes in both steps with no bond between anions made or broken, so its mean needn't be the difference of the mean levels. A carrier counts as spread if under about half of it lies in a sphere of 15 atoms' volume. So small a cell can't hold a shallow, hydrogen-like state. A state with no unpaired electron is spin-restricted. Each method has its own state of each charge, which is the lowest that it found, except that one with a spread carrier has to be 0.7 eV lower to count, and one with a carrier trapped elsewhere 0.5 eV. Charges that weren't tried can be lower, as the film itself can trap further carriers. A bond is any contact within 0.45 Å of the covalent radii's sum that no third atom bridges at over 80°. Formation energies have the Fermi level at the method's own valence edge, and exchange atoms with hcp Mg and double hcp La. They leave out what the glass itself gained, where undoing the defect shows a gain. If the Mg held all the change, its formal valence would be the charge plus 3. An atom's spin or share is that in its Voronoi cell.", "charges_tried": ["0", "−1"], "site": "5 of 6", "place_angstrom": [0.07, 0.48, 10.92], "bonds_of_the_La_that_was_there_in_r2scan": "O at 2.29, O at 2.41, O at 2.45, O at 2.51, O at 2.69, O at 2.73, O at 2.83, O at 3.03 Å", "the_host_cells_atoms_by_number_of_bonds_in_r2scan": {"Hf": {"5": 2, "6": 14, "7": 4}, "La": {"5": 2, "6": 7, "7": 5, "8": 5, "9": 1}, "O": {"3": 24, "4": 44, "5": 2}}, "structure_before_relaxing_made_from_the_r2scan_host": {"lattice_angstrom": [[11.899, -0.365, -0.231], [-0.368, 11.691, 0.046], [-0.236, 0.042, 11.936]], "positions_angstrom": {"Hf1": [4.36, 4.83, 10.42], "Hf2": [-0.36, 4.42, 7.81], "Hf3": [10.73, 1.44, 4.86], "Hf4": [8.72, 1.17, 11.61], "Hf5": [6.65, 6.74, 0.29], "Hf6": [11.74, 10.72, 6.38], "Hf7": [5.4, 2.03, 7.09], "Hf8": [2.79, 7.73, 11.57], "Hf9": [5.61, 8.45, 5.95], "Hf10": [6.0, 10.25, 0.56], "Hf11": [6.5, 5.55, 7.18], "Hf12": [2.76, 11.02, 0.64], "Hf13": [8.7, 8.66, 7.18], "Hf14": [7.12, 3.21, 9.58], "Hf15": [0.74, 11.74, 2.92], "Hf16": [0.23, 8.79, 0.29], "Hf17": [10.09, 6.16, 1.78], "Hf18": [4.62, 1.49, 10.52], "Hf19": [5.5, 7.94, 9.35], "Hf20": [1.85, 5.92, 2.36], "La21": [-0.14, 8.06, 8.84], "La22": [0.71, 4.79, 11.11], "La23": [3.4, 2.8, 1.83], "La24": [7.31, 3.71, 1.19], "La25": [11.99, 7.3, 4.8], "La26": [2.93, 6.33, 7.58], "La27": [9.12, 5.72, 10.31], "La28": [10.98, 2.93, 1.85], "La29": [7.02, 1.03, 3.57], "La30": [3.44, -0.05, 5.24], "La31": [1.87, 1.81, 8.21], "La32": [3.19, 10.28, 8.99], "La33": [7.8, 8.74, 3.3], "La34": [9.36, 0.71, 7.9], "La35": [5.45, 5.25, 4.05], "La36": [9.36, 4.45, 4.96], "La37": [8.66, 9.44, 10.55], "La38": [1.88, 3.38, 5.0], "La39": [3.7, 8.69, 3.12], "O40": [1.29, 7.78, 7.06], "O41": [9.64, 0.12, 10.1], "O42": [6.62, 1.69, 10.95], "O43": [0.68, 1.42, 6.04], "O44": [7.0, 8.5, 1.05], "O45": [8.78, 3.09, 10.68], "O46": [7.85, 4.75, 8.45], "O47": [10.32, 2.72, 6.73], "O48": [5.09, 5.92, 8.73], "O49": [0.65, 10.6, 4.66], "O50": [2.71, 0.61, 10.42], "O51": [10.71, 8.88, 6.57], "O52": [8.85, 2.06, 4.51], "O53": [3.42, 2.11, 6.47], "O54": [6.28, 10.62, 2.55], "O55": [11.52, 3.2, 4.21], "O56": [5.49, 9.63, 10.47], "O57": [7.5, 9.18, 5.56], "O58": [4.84, 6.54, 6.11], "O59": [4.14, 9.15, 0.79], "O60": [2.59, 5.08, 9.62], "O61": [9.22, 4.46, 2.61], "O62": [2.23, 7.07, 4.05], "O63": [4.69, 6.82, 11.15], "O64": [7.81, 10.96, 0.09], "O65": [1.83, 11.06, 7.26], "O66": [4.22, 9.64, 5.16], "O67": [-0.05, 6.1, 2.98], "O68": [11.06, 9.44, 10.42], "O69": [7.27, 1.94, 8.03], "O70": [8.5, 1.77, 1.54], "O71": [8.41, 5.88, 0.6], "O72": [2.38, 1.5, 3.67], "O73": [8.27, 10.13, 8.27], "O74": [9.85, 11.44, 5.93], "O75": [7.48, 5.72, 5.44], "O76": [6.91, 7.59, 7.59], "O77": [1.32, 3.99, 1.63], "O78": [6.42, 4.71, 10.98], "O79": [11.2, 5.35, 9.08], "O80": [2.66, 5.85, 12.44], "O81": [10.92, 1.37, 0.15], "O82": [5.02, 3.19, 9.2], "O83": [7.24, 7.44, 10.39], "O84": [5.66, 3.89, 6.37], "O85": [4.77, 9.0, 7.75], "O86": [11.01, 5.53, 6.2], "O87": [10.32, 7.76, 0.46], "O88": [5.79, 7.75, 3.93], "O89": [1.85, 9.72, 11.23], "O90": [11.32, 0.68, 3.07], "O91": [0.34, 10.52, 1.32], "O92": [1.78, 7.91, 1.48], "O93": [3.21, 4.65, 3.4], "O94": [5.77, 2.87, 2.82], "O95": [1.49, 4.3, 7.12], "O96": [9.46, 7.66, 8.78], "O97": [2.02, 0.97, 1.05], "O98": [0.25, 3.07, 9.37], "O99": [-0.05, 0.22, 8.43], "O100": [5.94, 5.64, 1.81], "O101": [0.79, 7.34, 10.96], "O102": [4.95, 0.15, 0.26], "O103": [3.96, 3.14, 11.55], "O104": [9.7, 7.32, 3.42], "O105": [10.92, 4.94, 0.22], "O106": [3.21, 7.97, 9.54], "O107": [2.75, 10.79, 2.68], "O108": [4.66, 0.71, 8.61], "O109": [5.71, 0.85, 5.55], "Mg110": [0.07, 0.48, 10.92]}}, "gap_in_hse06_ev": 5.45, "gap_in_r2scan_ev": 4.37, "levels": [{"charges": "0/−1", "above_valence_edge_in_hse06_ev": 1.37, "below_conduction_edge_in_hse06_ev": 4.08, "above_valence_edge_in_r2scan_ev": 0.7, "notes_on_hse06": ["Here the spin changes on the atoms beside the Mg, and hardly on the Mg itself."]}], "vertical_levels": [{"from_charge": "0", "to_charge": "−1", "above_valence_edge_in_hse06_ev": 3.44, "below_conduction_edge_in_hse06_ev": 2.01}], "states_in_hse06": [{"charge": "0", "unpaired_electrons": 1, "carriers": "on or beside the defect", "lowest_of_the_charges_tried_at_fermi_levels": "below 1.37 eV", "formation_energy_in_r2scan_ev": 5.11, "bonds_of_the_added_Mg": "O at 1.93, O at 1.98, O at 2.01, O at 2.12 Å", "atoms_with_most_spin": [{"atom": "O81", "spin": 0.69, "from_the_added_atom_angstrom": 2.1, "bonds": "Mg at 2.12, Hf at 2.18, La at 2.71 Å"}, {"atom": "O41", "spin": 0.28, "from_the_added_atom_angstrom": 1.9, "bonds": "Mg at 1.93, Hf at 2.06, La at 2.37, La at 2.42 Å"}], "unpaired_electrons_tried_in_either_method": [1], "starts": {"HSE06": 3, "r²SCAN": 10}, "largest_force_ev_per_angstrom": 0.017, "relaxed_positions_of_atoms_that_moved_over_0.15_angstrom": {"Hf1": [4.49, 4.71, 10.38], "Hf4": [8.67, 1.1, 11.48], "Hf5": [6.56, 7.0, 0.45], "Hf8": [2.98, 7.6, 11.61], "Hf12": [2.54, 11.29, 0.57], "Hf13": [8.69, 8.77, 7.31], "Hf14": [7.21, 3.12, 9.43], "Hf16": [0.44, 8.79, 0.27], "La29": [6.86, 1.06, 3.64], "La30": [3.35, -0.09, 5.38], "La31": [1.78, 1.83, 8.39], "La34": [9.43, 0.82, 8.01], "La37": [8.8, 9.35, 10.75], "O41": [9.78, -0.06, 10.19], "O44": [7.43, 8.67, 1.05], "O45": [8.99, 2.6, 10.05], "O52": [8.81, 2.01, 4.37], "O53": [3.3, 2.06, 6.62], "O56": [5.32, 9.52, 10.54], "O59": [4.76, 8.44, 0.97], "O60": [2.69, 4.89, 9.63], "O63": [4.8, 6.64, 11.09], "O64": [7.69, 10.98, -0.07], "O65": [1.76, 10.98, 7.4], "O67": [-0.03, 6.21, 2.86], "O68": [11.35, 9.49, 10.41], "O69": [7.22, 1.85, 7.86], "O70": [8.77, 1.97, 1.27], "O71": [8.32, 6.01, 0.62], "O73": [8.27, 10.21, 8.43], "O75": [7.4, 5.59, 5.33], "O78": [6.64, 4.53, 10.86], "O81": [11.07, 0.97, -0.18], "O86": [10.92, 5.56, 6.06], "O87": [10.5, 7.74, 0.35], "O89": [2.21, 9.62, 11.41], "O91": [0.59, 10.48, 1.37], "O92": [1.97, 7.87, 1.46], "O95": [1.43, 4.43, 7.05], "O96": [9.46, 7.74, 8.92], "O97": [1.9, 1.17, 1.21], "O98": [0.2, 3.24, 9.25], "O103": [4.16, 3.08, 11.62], "O105": [10.75, 4.83, 0.09], "O107": [2.89, 10.89, 2.57], "O109": [5.56, 0.89, 5.52], "Mg110": [-0.19, 0.14, 10.51]}}, {"charge": "−1", "unpaired_electrons": 0, "lowest_of_the_charges_tried_at_fermi_levels": "above 1.37 eV", "formation_energy_in_r2scan_ev": 5.81, "correction_included_in_hse06_ev": 0.25, "bonds_of_the_added_Mg": "O at 1.95, O at 2.05, O at 2.09, O at 2.09 Å", "unpaired_electrons_tried_in_either_method": [0], "starts": {"HSE06": 1, "r²SCAN": 7}, "largest_force_ev_per_angstrom": 0.012, "relaxed_positions_of_atoms_that_moved_over_0.15_angstrom": {"Hf5": [6.58, 6.93, 0.39], "Hf8": [2.92, 7.66, 11.62], "Hf12": [2.52, 11.31, 0.56], "La28": [11.04, 2.78, 1.71], "La30": [3.39, -0.07, 5.41], "La31": [1.72, 1.78, 8.41], "La34": [9.22, 0.67, 7.82], "O41": [9.45, 0.07, 9.97], "O44": [7.35, 8.62, 1.03], "O53": [3.3, 2.04, 6.66], "O59": [4.66, 8.53, 0.93], "O65": [1.74, 11.0, 7.45], "O68": [11.16, 9.66, 10.5], "O72": [2.46, 1.48, 3.81], "O75": [7.41, 5.56, 5.37], "O81": [10.96, 1.18, -0.03], "O84": [5.48, 3.9, 6.41], "O86": [10.91, 5.57, 6.1], "O89": [2.13, 9.67, 11.37], "O91": [0.59, 10.5, 1.42], "O95": [1.42, 4.43, 7.06], "O97": [1.91, 1.2, 1.24], "O98": [0.2, 3.24, 9.29], "O99": [-0.18, 0.31, 8.51], "O107": [2.89, 10.92, 2.57], "Mg110": [-0.54, 0.37, 10.57]}}]}